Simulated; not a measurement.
{"formula": "Nb2GeSiSb2", "space_group": "P-4m2", "property": "surface energy and work function", "of": {"face": "(1 0 1)", "terminations": ["half a plane of Sb, with Ge at 0.39 Å beneath it as cut", "half a plane of Sb, with Sb at 0.91 Å and Si at 1.30 Å beneath it as cut"]}, "method": {"name": "r²SCAN on a slab", "program": "dft", "known_error": "In our r²SCAN tests, work functions were 0.2 eV too low on average and up to 0.7 (37 faces of 16 crystals), and five elements' mean surface energies within 21% of measurement; compounds' are untested."}, "notes": ["The surface stress is rough: in our test on one face of a metal, it went from 0.8 to 1.9 N/m with the mesh and the thickness.", "The cut leaves half of one plane on each side, and a face that ends in a whole plane can have very different values.", "The slab's two sides differ, so its energy and stress are their means, and any pair of numbers is in the order of the terminations.", "The slab is bare and stoichiometric. A learned potential (PET-OMat) chose its cut and starting positions, from which r²SCAN relaxed it, with its middle held. A reconstruction may have been missed, and no other thickness was tried.", "The values leave out spin–orbit coupling."], "caution": "Some of these results are doubtful; see the notes after them.", "structure": {"cell": {"a": 3.692, "c": 8.228}, "sites": [["Nb", "2g", 0, 0.5, 0.2422], ["Ge", "1a", 0, 0, 0], ["Si", "1b", 0.5, 0.5, 0], ["Sb", "2g", 0, 0.5, 0.6149]], "relaxed_in": "r²SCAN", "starting_structure": "a calculated one from the Open Quantum Materials Database", "slab": {"atoms": 60, "thickness_A": 16.8, "surface_cell": {"a": 7.38, "b": 9.02, "gamma": 90.0}}}, "values": {"mean_surface_energy_J_per_m2": 1.6, "work_function_eV": [4.6, 4.68], "mean_tensile_surface_stress_averaged_over_directions_N_per_m": 1.9, "outer_atoms_move_out_from_slab_middle_A": [{"Sb": 0.02}, {"Sb": 0.02}]}, "ground_state": {"method": "r²SCAN", "program": "dft", "energy_above_hull_meV_per_atom": 6, "magnetic_order": "none"}, "notes_on_the_results": {"notes": ["Relaxing forms new Si–Sb bonds of 2.79 Å.", "It moves Sb atoms by up to 1.3 Å, so the values are of a face that has rearranged, and may no longer end as it was cut.", "The cut breaks 13.5 Nb–Sb (2.86 to 3.07 Å), 6.0 Ge–Si (2.61 Å), 6.0 Sb–Sb (3.22 Å), 3.0 Nb–Ge (2.72 Å) and 3.0 Nb–Si (2.72 Å) bonds per nm², for the two new faces together.", "Another cut of this face gives 1.57 J/m², as the mean of its two sides."]}, "run_times": {"this_property": ["The learned potential PET-OMat, first guess at the structure, which DFT may not use (6 atoms): 9 s on 4 vCPUs (Intel Xeon).", "The learned potential PET-OMat, screening and relaxations of candidate slabs, 3 runs (at most 112 atoms): from 32 s (1 face) to 69 s (12 faces) on 16 vCPUs, summing to 2.6 min.", "r²SCAN relaxation in a fixed cell, 5 runs (cell with vacuum): from 16 s (12 atoms, 100 k-points, 4 steps) to 1.8 min (60 atoms, 20 k-points, 8 steps) on 16 vCPUs, summing to 3.9 min.", "r²SCAN single point, 4 runs: from 16 s to 40 s (both of those: 6 atoms, 1,800 k-points) on 4 vCPUs (AMD EPYC), summing to 1.8 min.", "r²SCAN single point, 6 runs: from 22 s (12 atoms, 960 k-points) to 3.3 min (60 atoms, 48 k-points, cell with vacuum) on 16 vCPUs, summing to 6.1 min.", "Together these used 3.5 vCPU-hours.", "These runs were for 5 cuts of its faces together."]}}